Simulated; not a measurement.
{"material": "amorphous SiO₂/largely crystalline HfO₂ with an oxide layer of 75% Li and 25% Al", "family": "dipole layers between amorphous silica and largely crystalline hafnia", "design": {"dopant": "Al", "codopant": "Li", "share": 75}, "added_cations_1e14_per_cm2": {"Al": 1.81, "Li": 5.44}, "method": "Learned potentials made this structure. NEP89 quenched the two films, and PET-MAD relaxed them, and then, with every mass set to 25 u, melted the middle of the stack at 5000 K, held it at 3200 K for 4.5 ps, cooled it to 1400 K in 9 ps and then to 100 K, and relaxed it. r²SCAN at 500 eV (PAW, Γ point, dipole correction) then relaxed it for up to 12 steps, towards 0.12 eV/Å. Atoms tagged 0 stayed where the potentials put them, and those tagged 2 moved as one body. The undoped stacks' and crystalline oxides' values were calculated beforehand in the DFT code, with the same PAW files. A threshold shift is the vacuum step of a blank, which is the same stack with a layer of HfO₂, less this stack's.", "check_against_measurements": "This method missed its check: for six elements, differences between mean shifts were 0.32 V off, where 0.25 was allowed and predicting no change gives 0.44. That supports a large change's direction, and not its size. The other quantities are unchecked. Measured with Al alone, in other stacks: +40 mV for each 10¹⁴/cm² (Suarez-Segovia et al., IEEE Electron Device Letters), and +0.12 V for 0.56 nm of its oxide (Zheng et al., IEEE Transactions on Electron Devices, 2022). No measured shift was compared for Li.", "limits": "There is no silicon channel, gate metal or fixed charge, and the layer was put at the interface by hand. The potentials have no explicit long-range electrostatics. PET-MAD's energies favour large dipoles more than r²SCAN's do, so it probably exaggerates differences between layers. The slab's free faces can set its gap. The melt's height is fixed by an assumed volume for each oxide, which the added thickness mostly repeats.", "note": "This is one small glass. Its step scatters from glass to glass by 0.6 to 1.2 V, depending on the layer, so only the mean of many is a prediction. A state's shares are as the DFT code divides it among the atoms, and another division would give other shares.", "zero_of_the_shifts": "The blank only adds HfO₂ to HfO₂, which should shift nothing, yet its vacuum step lies 0.26 ± 0.05 V from that of the stack with no layer, for an unknown cause. So the zero of these shifts is unsure by about that much, and those from the blank were mostly more negative than the measured ones.", "threshold_shift_of_all_cells_V": {"mean": -0.633, "standard_error": 0.081, "cells": 126, "mean_from_the_stack_with_no_layer": -0.372}, "r2SCAN": {"vacuum_step_hafnia_less_silica_eV": -0.555, "slab_gap_eV": 4.527, "highest_filled_state_shares": {"O": 0.95, "Si": 0.0, "Hf": 0.05, "Li": 0.0, "Al": 0.0}, "lowest_empty_state_shares": {"O": 0.4, "Si": 0.0, "Hf": 0.6, "Li": 0.0, "Al": 0.0}, "threshold_shift_V": -0.461, "largest_force_left_eV_per_angstrom": 0.103, "dopants": {"Al": {"effective_coordination_number": 4.39, "oxygen_bond_angstrom": 1.811, "share_of_its_oxygens_on_Si": 0.38, "share_of_its_oxygens_on_Hf": 0.62}, "Li": {"effective_coordination_number": 2.87, "oxygen_bond_angstrom": 1.966, "share_of_its_oxygens_on_Si": 0.56, "share_of_its_oxygens_on_Hf": 0.5}}, "Si_O_Si_bridges": 44, "oxygens_on_one_Si": 8, "O_O_bonds": 0}, "structure_from_the_learned_potentials": {"cell_angstrom": [10.5, 10.5, 28.0], "elements": "O Si O O O Si Si Si Si O O Si O O O O Si O O O O O O Si O Si O O O O O Si O O O O Si O O Si O O Si O Si Si O O O Si Si Si Si O Si Si O Si O O O Si Si O O O O O O O O O O Hf O O O Hf Hf Hf O O O Hf O O O O Hf Hf Hf Hf O Hf Hf O O O O O Hf Hf O O O Hf Hf Hf O O O O O O O Hf O O O O O O O Hf O O Hf Hf Hf O O Hf O O O O Hf O O O O O O Hf O O Li Al Li Li O Li O O Li O Al Li", "tags": "10011101111111000001100011010111011110101011100001010001110100000111000122221112212121111111212211222121222122221112111221121212211122112211221211111111111111", "positions_angstrom": [[8.063, 1.129, 12.321], [4.524, 10.298, 6.02], [1.972, 4.996, 6.566], [3.361, 0.282, 9.83], [2.045, 3.538, 11.004], [2.425, 2.854, 12.471], [3.104, 3.962, 7.137], [8.84, 7.184, 13.905], [5.838, 9.727, 11.418], [0.842, 8.246, 10.711], [8.115, 5.985, 13.027], [0.58, 8.717, 12.272], [3.256, 1.466, 12.159], [7.601, 2.847, 10.398], [4.598, 0.019, 7.658], [3.506, 0.895, 5.357], [0.924, 6.164, 7.032], [7.426, 4.479, 6.413], [9.435, 8.549, 8.73], [0.44, 4.921, 13.764], [7.417, 9.236, 11.35], [1.912, 10.171, 6.962], [0.801, 6.593, 8.601], [9.848, 1.529, 6.364], [10.176, 7.531, 13.039], [6.889, 5.134, 12.425], [3.828, 8.836, 5.796], [9.538, 3.389, 12.132], [4.62, 3.964, 6.469], [1.145, 2.464, 13.384], [3.83, 5.394, 11.09], [10.369, 7.47, 9.627], [3.237, 8.404, 8.315], [5.621, 0.798, 11.019], [5.524, 5.625, 13.062], [3.443, 3.893, 13.196], [4.132, 1.366, 10.764], [7.57, 10.186, 7.614], [7.035, 3.566, 12.803], [2.565, 8.672, 6.84], [9.94, 9.907, 12.187], [9.697, 3.078, 6.771], [8.079, 2.68, 11.926], [3.231, 6.524, 13.569], [3.941, 5.395, 12.738], [2.15, 1.126, 6.24], [9.974, 0.565, 7.678], [9.91, 5.659, 6.648], [6.497, 2.114, 7.001], [3.35, 4.147, 10.163], [7.138, 0.727, 6.43], [8.616, 10.372, 11.459], [8.919, 4.444, 7.119], [8.658, 4.427, 8.738], [4.135, 9.626, 8.943], [7.338, 4.234, 9.632], [5.162, 8.974, 10.084], [10.328, 3.442, 13.589], [6.092, 4.233, 8.616], [1.796, 9.203, 13.116], [2.488, 2.455, 7.136], [8.942, 10.105, 8.496], [6.124, 3.7, 7.072], [1.508, 7.546, 6.358], [8.492, 1.073, 5.585], [6.966, 5.349, 10.792], [8.838, 0.323, 9.935], [9.367, 6.582, 10.457], [3.309, 4.565, 8.602], [6.03, 0.002, 5.484], [0.724, 1.404, 5.508], [4.35, 2.854, 10.199], [3.489, 2.588, 20.825], [5.239, 3.705, 21.106], [10.492, 5.115, 20.624], [5.232, 5.076, 22.575], [10.109, 6.937, 17.772], [6.98, 10.284, 18.556], [6.874, 4.965, 18.444], [6.992, 1.122, 22.216], [6.99, 10.365, 20.634], [8.34, 1.176, 18.043], [1.738, 10.326, 22.588], [5.098, 2.411, 17.084], [6.986, 7.839, 20.817], [4.933, 8.306, 15.273], [1.645, 1.181, 18.699], [0.129, 9.504, 16.86], [1.36, 7.996, 17.462], [3.382, 10.421, 18.45], [0.123, 5.222, 18.508], [1.741, 2.597, 17.265], [3.477, 5.116, 20.625], [8.333, 1.925, 16.117], [8.742, 3.704, 21.109], [8.736, 5.078, 22.576], [10.429, 1.724, 16.813], [5.231, 3.752, 18.865], [8.744, 10.326, 22.586], [5.239, 10.327, 22.589], [5.236, 8.957, 21.116], [3.563, 5.204, 18.366], [3.486, 10.364, 20.632], [3.498, 3.722, 16.919], [10.491, 2.589, 20.827], [3.482, 6.367, 22.21], [1.74, 3.706, 21.113], [10.309, 0.196, 18.403], [10.491, 10.366, 20.628], [10.485, 7.84, 20.82], [5.243, 2.269, 22.636], [1.732, 7.519, 22.639], [8.782, 4.331, 18.893], [4.018, 6.281, 16.59], [5.246, 9.063, 18.97], [3.49, 1.119, 22.216], [6.94, 3.568, 16.802], [1.943, 6.383, 18.601], [5.213, 6.296, 18.827], [1.742, 2.268, 22.643], [5.237, 7.516, 22.638], [1.607, 9.25, 19.05], [3.315, 1.25, 16.832], [6.984, 6.369, 22.205], [7.053, 6.424, 17.095], [6.982, 5.115, 20.62], [5.331, 7.711, 17.325], [8.737, 8.957, 21.112], [10.491, 1.118, 22.216], [9.25, 3.068, 14.711], [7.804, 8.346, 14.195], [6.52, 9.73, 14.9], [6.993, 2.59, 20.822], [8.732, 7.519, 22.637], [6.835, 9.142, 16.858], [1.744, 3.837, 18.929], [1.735, 8.957, 21.113], [3.485, 7.84, 20.826], [3.317, 8.805, 17.236], [0.64, 4.509, 16.624], [1.736, 5.077, 22.586], [8.74, 2.269, 22.643], [8.738, 9.313, 19.016], [10.485, 6.371, 22.21], [5.377, 9.63, 12.956], [1.66, 7.084, 15.611], [7.711, 7.28, 10.541], [3.448, 7.204, 15.162], [3.386, 9.987, 13.142], [10.188, 10.197, 15.162], [8.385, 0.252, 15.112], [7.726, 5.229, 15.731], [6.165, 1.205, 15.786], [9.315, 6.451, 15.271], [8.581, 7.672, 16.964], [5.272, 1.045, 18.512], [0.488, 5.754, 15.335], [10.049, 5.713, 11.96]]}, "structure_after_r2SCAN": {"cell_angstrom": [10.5, 10.5, 28.0], "elements": "O Si O O O Si Si Si Si O O Si O O O O Si O O O O O O Si O Si O O O O O Si O O O O Si O O Si O O Si O Si Si O O O Si Si Si Si O Si Si O Si O O O Si Si O O O O O O O O O O Hf O O O Hf Hf Hf O O O Hf O O O O Hf Hf Hf Hf O Hf Hf O O O O O Hf Hf O O O Hf Hf Hf O O O O O O O Hf O O O O O O O Hf O O Hf Hf Hf O O Hf O O O O Hf O O O O O O Hf O O Li Al Li Li O Li O O Li O Al Li", "tags": "10011101111111000001100011010111011110101011100001010001110100000111000122221112212121111111212211222121222122221112111221121212211122112211221211111111111111", "positions_angstrom": [[7.945, 0.967, 12.276], [4.524, 10.298, 6.02], [1.972, 4.996, 6.566], [3.355, 0.264, 9.834], [2.035, 3.467, 10.954], [2.384, 2.804, 12.439], [3.104, 3.962, 7.137], [8.838, 6.916, 13.806], [5.815, 9.637, 11.36], [0.831, 8.192, 10.719], [8.143, 5.698, 12.934], [0.53, 8.588, 12.292], [3.296, 1.459, 12.165], [7.522, 2.719, 10.28], [4.598, 0.019, 7.658], [3.506, 0.895, 5.357], [0.924, 6.164, 7.032], [7.426, 4.479, 6.413], [9.435, 8.549, 8.73], [0.348, 4.674, 13.516], [7.381, 9.12, 11.265], [1.912, 10.171, 6.962], [0.801, 6.593, 8.601], [9.848, 1.529, 6.364], [10.171, 7.33, 12.968], [6.827, 4.958, 12.397], [3.828, 8.836, 5.796], [9.465, 3.12, 11.961], [4.62, 3.964, 6.469], [1.096, 2.266, 13.274], [3.799, 5.353, 11.097], [10.349, 7.456, 9.619], [3.237, 8.404, 8.315], [5.614, 0.722, 11.006], [5.492, 5.475, 13.067], [3.295, 3.906, 13.21], [4.143, 1.34, 10.768], [7.57, 10.186, 7.614], [6.931, 3.371, 12.7], [2.565, 8.672, 6.84], [9.862, 9.748, 12.21], [9.697, 3.078, 6.771], [7.969, 2.494, 11.811], [3.235, 6.592, 13.512], [3.884, 5.385, 12.753], [2.15, 1.126, 6.24], [9.974, 0.565, 7.678], [9.91, 5.659, 6.648], [6.497, 2.114, 7.001], [3.349, 4.112, 10.157], [7.138, 0.727, 6.43], [8.579, 10.238, 11.444], [8.919, 4.444, 7.119], [8.658, 4.427, 8.738], [4.135, 9.626, 8.943], [7.336, 4.166, 9.611], [5.155, 8.918, 10.021], [10.234, 3.188, 13.413], [6.092, 4.233, 8.616], [1.685, 9.113, 13.204], [2.488, 2.455, 7.136], [8.942, 10.105, 8.496], [6.124, 3.7, 7.072], [1.508, 7.546, 6.358], [8.492, 1.073, 5.585], [6.927, 5.24, 10.779], [8.858, 0.275, 9.954], [9.333, 6.547, 10.408], [3.309, 4.565, 8.602], [6.03, 0.002, 5.484], [0.724, 1.404, 5.508], [4.361, 2.822, 10.18], [3.372, 2.082, 20.542], [5.122, 3.199, 20.824], [10.375, 4.609, 20.342], [5.115, 4.57, 22.292], [9.915, 6.443, 17.666], [6.839, 9.9, 18.292], [6.802, 4.457, 18.193], [6.875, 0.616, 21.933], [6.873, 9.86, 20.351], [8.245, 0.77, 17.838], [1.621, 9.82, 22.305], [4.973, 1.996, 16.862], [6.869, 7.333, 20.534], [4.956, 8.045, 15.206], [1.539, 0.688, 18.368], [-0.154, 9.025, 16.677], [1.111, 7.53, 17.263], [3.232, 9.927, 18.077], [0.007, 4.718, 18.26], [1.646, 2.161, 16.977], [3.36, 4.61, 20.342], [8.269, 1.573, 15.909], [8.626, 3.198, 20.826], [8.619, 4.573, 22.293], [10.326, 1.275, 16.527], [5.125, 3.272, 18.601], [8.627, 9.82, 22.303], [5.122, 9.821, 22.306], [5.12, 8.451, 20.833], [3.473, 4.809, 18.104], [3.369, 9.858, 20.349], [3.396, 3.342, 16.653], [10.374, 2.083, 20.544], [3.366, 5.861, 21.927], [1.623, 3.2, 20.83], [10.144, -0.22, 18.167], [10.374, 9.861, 20.345], [10.368, 7.335, 20.537], [5.126, 1.763, 22.353], [1.615, 7.013, 22.357], [8.689, 3.769, 18.627], [3.929, 6.009, 16.422], [5.086, 8.576, 18.602], [3.374, 0.614, 21.933], [6.834, 3.14, 16.552], [1.81, 5.906, 18.338], [5.185, 5.798, 18.587], [1.625, 1.763, 22.36], [5.12, 7.011, 22.355], [1.564, 8.756, 18.783], [3.22, 0.852, 16.521], [6.867, 5.864, 21.922], [7.09, 5.954, 16.891], [6.865, 4.609, 20.338], [5.478, 7.18, 17.077], [8.62, 8.451, 20.829], [10.374, 0.612, 21.933], [9.15, 2.836, 14.54], [7.742, 8.032, 13.982], [6.488, 9.395, 14.748], [6.876, 2.084, 20.539], [8.616, 7.013, 22.354], [6.926, 8.708, 16.666], [1.63, 3.34, 18.657], [1.618, 8.451, 20.83], [3.368, 7.334, 20.543], [2.914, 8.504, 16.646], [0.529, 4.057, 16.354], [1.619, 4.571, 22.304], [8.624, 1.764, 22.36], [8.599, 8.86, 18.76], [10.368, 5.865, 21.927], [5.315, 9.456, 12.869], [1.519, 6.663, 15.46], [7.661, 7.17, 10.573], [3.28, 7.196, 15.196], [3.324, 9.826, 13.16], [10.206, 9.969, 15.022], [8.352, -0.052, 14.881], [7.862, 4.838, 15.53], [6.108, 0.774, 15.648], [9.293, 6.14, 15.141], [8.566, 7.556, 17.041], [5.108, 0.582, 18.256], [0.41, 5.365, 15.136], [10.048, 5.558, 11.833]]}, "run_times": ["melt and quench of 2 cells with the learned potential PET-MAD, 64 runs (158 atoms): 1,994 to 8,509 s each on 4 vCPUs (AMD EPYC, Intel Xeon).", "r²SCAN relaxation, 126 runs (158 atoms): 89 to 1,089 s each on 16 vCPUs (AMD EPYC, Intel Xeon).", "HSE06 single point, 4 runs (158 atoms): 384 to 628 s each on 16 vCPUs (AMD EPYC, Intel Xeon)."]}